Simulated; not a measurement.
{"formula": "Sc2CuIn8", "space_group": "P4/mmm", "property": "plasma frequency and Fermi velocity", "method": {"name": "r²SCAN", "program": "The DFT code and BoltzTraP2 26.3.1", "known_error": "In our tests on 28 metals, its plasma frequencies missed the measured ones by 13% in the median and were mostly too high, most of all in the magnets Fe and FeSn, at 1.7 and 2.6 times the measured."}, "notes": ["BoltzTraP2 interpolated the bands from 1350 irreducible k-points. The sums over the Fermi surface are at 300 K, without spin–orbit coupling. The plasma frequency is Drude's, unscreened. All electrons are taken to have one mean free path λ, which isn't calculated. Correlations that make electrons heavier are left out."], "values": {"plasma_frequency_eV": 4.52, "rms_fermi_velocity_1e5_m_per_s": 6.78, "resistivity_times_mean_free_path_1e-16_ohm_m2": 17.9, "lowest_plasma_frequency_eV": 3.77, "highest_plasma_frequency_eV": 4.84, "resistivity_times_mean_free_path_along_best_axis_1e-16_ohm_m2": 16.3, "resistivity_times_mean_free_path_along_worst_axis_1e-16_ohm_m2": 22.3}, "structure": {"cell": {"a": 4.561, "c": 11.764}, "sites": [["Sc", "2g", 0, 0, 0.3151], ["Cu", "1a", 0, 0, 0], ["In", "2e", 0, 0.5, 0.5], ["In", "2h", 0.5, 0.5, 0.3098], ["In", "4i", 0, 0.5, 0.1281]], "relaxed_in": "r²SCAN", "starting_structure": "a calculated one from the Alexandria database"}, "ground_state": {"method": "r²SCAN", "program": "dft", "energy_above_hull_meV_per_atom": 25, "magnetic_order": "none"}, "notes_on_the_results": {"notes": ["The plasma frequency is 4.84 eV in the ab plane and 3.77 along c, with a root mean square of 4.52. On their own k-mesh, these sums have 0.38 states per eV and atom at the Fermi level.", "The resistivity times λ is 16.3 × 10⁻¹⁶ Ω m² in the ab plane and 22.3 along c, with a harmonic mean of 17.9."]}, "run_times": {"this_property": ["r²SCAN single point with band energies (11 atoms, 196 k-points, bands at 40 k-points): 17 s on 4 vCPUs (AMD EPYC).", "r²SCAN single point with band energies, 8 runs (11 atoms, 196 k-points): from 9 s (bands at 93 k-points) to 46 s (bands at 1,350 k-points) on 16 vCPUs (AMD EPYC), summing to 2.8 min.", "BoltzTraP2, band interpolation and Boltzmann transport, 5 runs (11 atoms, 6 bands): from 6 s (40 irreducible k-points) to 13 s (1,350 irreducible k-points) on 4 vCPUs (AMD EPYC), summing to 42 s.", "Together these used 48 vCPU-minutes."]}}